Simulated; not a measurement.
{"subject": "Segregation of Al in place of Ni to the Σ3 (111)[1-10] symmetric tilt boundary of NiAl (CsCl type)", "series": ["Guests in place of Ni at the Σ3 (111)[1-10] symmetric tilt boundary of NiAl (CsCl type), in which the guest changes", "Al in place of Ni at the grain boundaries of NiAl (CsCl type), in which the boundary changes"], "method": "Plane-wave PAW r²SCAN, at a cutoff of 480 eV, with no spin–orbit coupling, zero-point energy or entropy. The periodic cell has 128 sites and one guest for every 0.57 nm² of the boundary, 8.1 Å from its images. Its size is fixed, and its second boundary, whose atoms are held, is 13.6 Å away. The learned potential PET-MAD proposed forms at the boundary from 24 starts. r²SCAN relaxed 2 of those forms, mostly the likeliest to be lowest. The perfect crystal, in a cell of 128 sites, was searched likewise. A guest beside a vacancy wasn't tried, and a large one may lie lower there. Relaxations ran to 0.015 eV/Å, looser than the program's default, on 6 k-points with a Gaussian smearing of 0.25 eV. Each energy is a single point on 35 k-points, at a smearing of 0.15 eV, with a search for lower electronic states, extrapolated to no smearing. In those the program solves a few k-points and interpolates to the rest, which isn't its default, and the search's trials take a coarser mesh. The other cells' meshes are about as dense. The other methods are such single points on r²SCAN's lowest structures, scaled to their own volume of NiAl: PBEsol (360 eV, lengths × 0.9993) and RPBE (360 eV, lengths × 1.0186). Neighbours are an element's atoms up to 1.25 times as far as its nearest. A Bader charge is left out where the program warned that the basins are ill-defined. A segregation energy is a form's energy less that of the guest's lowest form in the perfect crystal, so a negative one means that the boundary binds it. Whether the guest would dissolve or precipitate isn't tested.", "known_errors": "In our tests on 6 cases in conducting compounds, twice the area moved the lowest segregation energy by 0.03 eV on average (3% of the mean size, and at most 0.05 eV), and the change in the work of separation by 0.02 eV on average (2% of the mean size, and at most 0.03 eV). Harder searches on other potentials found a form over 0.05 eV lower, in the bulk or at the boundary, in 1 of 20 random cases, and on the faces in 1 of 20. The wider cells were of NiAl, RuAl and TiN, the searches were in those, ZrN and TaN, and neither had a silicide or an antisite.", "lab_check": "Too few measurements could be compared to pass or fail our segregation energies in conducting compounds. Against the only one, a loosely measured free energy in NiAl, r²SCAN bound the guest too strongly, by 438% of the measured size.", "clean_boundary": {"method": "r²SCAN", "crystal": "CsCl type", "sigma": 3, "disorientation_deg": 60.0, "energy_J_m2": 0.834, "excess_volume_A": 0.34, "work_of_separation_J_m2": 3.69, "roomiest_hole_radius_A": 1.94, "roomiest_hole_radius_in_the_bulk_A": 1.6, "repeat_in_coincidence_cells": 1, "found_by": "A search of 665 trials on interatomic potentials, ranked by the learned PET-MAD, varied the grains' slide, the boundary's number of atoms and its repeat, at the crystal's composition. r²SCAN relaxed the lowest candidates, and this is the lowest of those that ended soundly, or the simplest that ties with it."}, "in_the_perfect_crystal": [{"form": "in place of Ni", "r²SCAN": {"site_without_the_guest": {"neighbours": "8 Al at a mean 2.48 Å and 6 Ni at a mean 2.86 Å", "Voronoi_volume_A3": 11.7}, "guest_to_neighbours_A": {"Al": [2.6, 2.6, 2.6, 2.6, 2.6, 2.6, 2.6, 2.6], "Ni": [2.8, 2.8, 2.8, 2.8, 2.8, 2.8]}, "guest_Voronoi_volume_A3": 12.7, "largest_move_of_the_host_A": 0.12, "guest_Bader_charge_e": 0.04}}], "at_the_boundary": [{"form": "in place of Ni, 1.2 Å from the plane", "such_places_per_nm2": 14.08, "r²SCAN": {"site_without_the_guest": {"neighbours": "7 Al at a mean 2.49 Å and 4 Ni at a mean 2.63 Å", "Voronoi_volume_A3": 11.8}, "guest_to_neighbours_A": {"Ni": [2.25, 2.65, 2.65, 2.65], "Al": [2.56, 2.59, 2.59, 2.59, 2.74, 2.74, 2.74]}, "guest_Voronoi_volume_A3": 13.2, "largest_move_of_the_host_A": 0.18, "segregation_energy_eV": -0.7}}, {"form": "in place of Ni, 2.6 Å from the plane", "such_places_per_nm2": 14.08, "r²SCAN": {"site_without_the_guest": {"neighbours": "8 Al at a mean 2.51 Å and 6 Ni at a mean 2.81 Å", "Voronoi_volume_A3": 11.9}, "guest_to_neighbours_A": {"Al": [2.57, 2.57, 2.57, 2.64, 2.64, 2.64, 2.65, 2.66], "Ni": [2.63, 2.63, 2.63, 2.9, 2.9, 2.91]}, "guest_Voronoi_volume_A3": 12.7, "largest_move_of_the_host_A": 0.13, "segregation_energy_eV": -0.41}}], "lowest_form": {"segregation_energy_eV": {"r²SCAN": -0.7, "PBEsol": -0.71, "RPBE": -0.69}, "agreement": "The methods agree on the sign. In r²SCAN, PBEsol and RPBE the boundary binds the guest. They span 0.02 eV, or 3% of the largest."}, "cohesion": {"method": "The cell is parted at the weakest cut that was found for the clean boundary (others may be as weak) by 13 Å of vacuum, with a dipole correction, and relaxed. The change in the work of separation is the guest's energy on the faces less that in its lowest form at the boundary (Rice and Wang's measure), so a positive one strengthens it and a negative one embrittles it. This is ideal brittle parting, with no plasticity, and it matters only as far as the guest gathers there. r²SCAN relaxed 5 of the potential's forms on the faces.", "lab_check": "Too few measurements could be compared to pass or fail our changes to cohesion in conducting compounds. r²SCAN had the right sign for 0 of 2 guests that mechanical tests find to strengthen NiAl's boundaries, or for 2 of 2 with the guest left where the cut finds it. No other compound was checked.", "doubts": ["Some of these results are doubtful; see the notes after them."], "with_the_guest_in_its_lowest_form_on_or_just_under_either_face": {"form": "0.9 Å beyond the outermost plane of a face that ends in Ni, with one Ni site left empty 2.7 Å away", "r²SCAN": {"site_without_the_guest": {"neighbours": "4 Al at a mean 2.36 Å and 3 Ni at a mean 2.69 Å"}, "guest_off_that_site_A": 2.67, "guest_to_neighbours_A": {"Ni": [2.38, 2.38, 2.41], "Al": [2.65, 2.84, 2.84]}, "largest_move_of_the_host_A": 0.17, "guest_Bader_charge_e": 1.08, "change_in_work_function_eV": 0.02, "segregation_energy_eV": -2.15}, "change_in_work_of_separation_eV_per_guest": {"r²SCAN": -1.45, "PBEsol": -1.48, "RPBE": -1.11}, "at_this_coverage": {"r²SCAN": {"J_m2": -0.41, "percent_of_the_clean_work": -11.1}}, "agreement": "The methods agree on the sign. In r²SCAN, PBEsol and RPBE it lowers the work of separation of the boundary. They span 0.37 eV, or 25% of the largest."}, "with_the_guest_left_where_that_cut_finds_it": {"form": "1.3 Å beyond the outermost plane of a face that ends in Al, with one Ni site left empty on the other face", "r²SCAN": {"site_without_the_guest": {"neighbours": "4 Al at a mean 2.36 Å and 3 Ni at a mean 2.69 Å"}, "guest_to_neighbours_A": {"Ni": [2.3], "Al": [2.72, 2.74, 2.75]}, "largest_move_of_the_host_A": 0.13, "guest_Bader_charge_e": 0.47, "change_in_work_function_eV": 0.12, "segregation_energy_eV": -1.47}, "change_in_work_of_separation_eV_per_guest": {"r²SCAN": -0.78, "PBEsol": -0.8, "RPBE": -0.57}, "at_this_coverage": {"r²SCAN": {"J_m2": -0.22, "percent_of_the_clean_work": -6.0}}, "agreement": "The methods agree on the sign. In r²SCAN, PBEsol and RPBE it lowers the work of this parting, which isn't the easiest. They span 0.23 eV, or 29% of the largest."}, "notes_on_the_results": {"doubts": ["So its faces are metastable, and the value of a guest that disturbs them is unsure by up to about 0.7 eV."]}}, "structure": {"about": "The lowest form at the boundary, relaxed in r²SCAN, in Å, from the guest outwards. The boundary is normal to z.", "cell": [[8.1, 0.0, 0.0], [4.05, 7.015, 0.0], [0.0, 0.0, 27.127]], "atoms": "Al 0.00 0.00 0.00; Ni 0.00 0.00 2.25; Al 0.00 0.00 -2.56; Al -2.14 1.24 -0.79; Al 2.14 1.24 -0.79; Al 0.00 -2.47 -0.79; Ni -1.94 -1.12 -1.41; Ni 1.94 -1.12 -1.41; Ni 0.00 2.24 -1.41; Al -2.16 -1.25 1.13; Al 0.00 2.49 1.13; Al 2.16 -1.25 1.13; Al -2.02 1.17 2.82; Al 0.00 -2.34 2.82; Al 2.03 1.17 2.82; Ni 2.03 1.17 -3.27; Ni 0.00 -2.35 -3.27; Ni -2.03 1.17 -3.27; Ni -4.05 -0.01 -0.11; Ni -2.04 -3.50 -0.11; Ni -2.01 -1.16 3.67; Ni 2.01 -1.16 3.67; Ni 0.00 2.32 3.67; Al 0.00 0.00 4.62; Ni -2.02 -3.51 2.28; Ni -4.05 0.00 2.28; Al 2.02 -1.17 -4.06; Al 0.00 2.33 -4.06; Al -2.02 -1.17 -4.06; Al -4.05 -2.34 -0.82; Al -2.06 -3.49 -2.48; Al -4.05 -0.04 -2.48; Al 4.05 2.34 1.08; Ni 4.05 2.34 -1.62; Ni 0.00 0.00 -4.97; Al -4.05 -2.34 2.94; Ni -4.05 -2.34 -3.35; Ni 2.02 1.17 5.36; Ni -2.03 1.17 5.36; Ni 0.00 -2.34 5.36; Ni 4.05 2.34 3.66; Al -2.03 -3.51 4.61; Al -4.05 0.00 4.61; Al 2.02 1.17 -5.74; Al 0.00 -2.34 -5.74; Al -2.03 1.17 -5.74; Al 4.05 2.34 -4.09; Ni -2.04 -3.50 -4.93; Ni -4.05 -0.02 -4.93; Al 2.02 -1.17 6.20; Al 0.00 2.33 6.20; Al -2.02 -1.17 6.20; Ni 2.02 -1.17 -6.54; Ni 0.00 2.33 -6.54; Ni -2.03 -1.17 -6.54; Ni -6.06 -3.50 -0.11; Ni 0.00 0.00 7.06; Ni -4.05 -2.34 5.42; Ni -6.07 -3.51 2.28; Al -6.04 -3.49 -2.48; Al -0.01 0.00 -7.41; Al -4.05 -2.34 -5.77; Al 4.05 2.34 6.19; Ni 4.05 2.34 -6.53; Ni 2.02 3.50 7.05; Ni 4.05 0.00 7.06; Al 2.02 1.17 7.85; Al -2.03 1.17 7.85; Al 0.00 -2.34 7.85; Al -6.07 -3.51 4.61; Al 2.02 3.50 -7.40; Al 4.04 0.00 -7.40; Ni 2.02 1.16 -8.23; Ni -2.03 1.16 -8.23; Ni -0.01 -2.34 -8.23; Ni -6.07 -3.50 -4.93; Ni 0.00 2.33 8.66; Ni 2.02 -1.17 8.66; Ni -2.03 -1.17 8.66; Al -4.05 -2.34 7.87; Al 2.02 -1.17 -8.99; Al -0.01 2.33 -8.99; Al -2.03 -1.17 -8.99; Ni -4.06 -2.34 -8.23; Al -0.01 0.00 9.52; Ni 4.05 2.34 8.65; Ni -0.01 -0.01 -9.93; Ni 6.07 3.50 7.06; Al 4.04 2.33 -8.99; Al 6.07 3.50 -7.40; Al 2.02 3.50 9.52; Al 4.04 0.00 9.52; Ni 2.02 1.17 10.34; Ni -2.03 1.17 10.34; Ni -0.01 -2.34 10.34; Ni 2.01 3.50 -9.93; Ni 4.04 -0.01 -9.93; Al 2.01 1.16 -10.75; Al -0.01 -2.35 -10.75; Al -2.04 1.16 -10.75; Al -0.01 2.33 11.11; Al 2.02 -1.17 11.11; Al -2.03 -1.17 11.10; Ni -4.06 -2.34 10.34; Ni 2.01 -1.18 -11.32; Ni -0.01 2.33 -11.32; Ni -2.04 -1.18 -11.32; Al -4.06 -2.35 -10.75; Al 6.07 3.50 9.52; Al 4.04 2.33 11.10; Ni -0.01 -0.01 12.05; Ni 6.06 3.50 -9.93; Ni 4.04 2.33 -11.32; Al -0.01 -0.01 -12.51; Ni 2.01 3.50 12.04; Ni 4.04 -0.01 12.04; Al 2.01 1.16 12.86; Al -0.01 -2.35 12.86; Al -2.04 1.16 12.86; Al 4.04 -0.01 -12.51; Al 2.01 3.50 -12.51; Ni 2.01 -1.18 13.44; Ni -0.01 2.33 13.44; Ni -2.04 -1.18 13.44; Al -4.06 -2.35 12.86; Ni 6.06 3.50 12.04; Ni 4.04 2.33 13.44; Al 6.06 3.50 -12.51"}, "run_times": ["relaxations with the learned potential PET-MAD, which propose the guest's sites, 3 runs (128 atoms): 60 to 108 s each on 16 vCPUs (AMD EPYC).", "r²SCAN relaxation, 11 runs (128 atoms): 86 to 415 s each on 8 vCPUs (AMD EPYC, Intel Xeon).", "r²SCAN single point, with a search for lower electronic states, in the DFT code, 3 runs (128 atoms): 30 to 56 s each on one H200.", "r²SCAN single point, with a search for lower electronic states, in the DFT code, 3 runs (128 atoms): 33 to 51 s each on one H100.", "PBEsol stresses of the perfect crystal, for its lattice, in the DFT code (2 atoms): 5 s on 16 vCPUs (AMD EPYC).", "PBEsol single point, with a search for lower electronic states, in the DFT code, 4 runs (128 atoms): 18 to 27 s each on one H100.", "PBEsol single point, with a search for lower electronic states, in the DFT code, 3 runs (128 atoms): 56 to 229 s each on 16 vCPUs (AMD EPYC).", "RPBE stresses of the perfect crystal, for its lattice, in the DFT code (2 atoms): 7 s on 16 vCPUs (AMD EPYC).", "RPBE single point, with a search for lower electronic states, in the DFT code, 2 runs (128 atoms): 17 to 23 s each on one H100.", "RPBE single point, with a search for lower electronic states, in the DFT code, 3 runs (128 atoms): 88 to 307 s each on 16 vCPUs (AMD EPYC).", "r²SCAN single point, with a search for lower electronic states, in the DFT code, 2 runs (128 atoms): 340 to 510 s each on 16 vCPUs (AMD EPYC).", "RPBE single point, with a search for lower electronic states, in the DFT code, 2 runs (128 atoms): 17 to 29 s each on one H200.", "r²SCAN relaxation, 4 runs (128 atoms): 10 to 12 s each on one H100."]}